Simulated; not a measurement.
{"formula": "ZnTaO3F", "space_group": "P-1", "property": "point defect", "of": {"defect": "Co on Zn's site"}, "method": {"name": "HSE06 supercell at one k-point, with the atoms held where r²SCAN left them after a search in PBEsol, and corrected for its size", "program": "VASP 6.6.1, with our DFT code for the band gap and the permittivities, and pydefect 0.10.1 for the correction", "known_error": "Twelve levels of V to Ni in five semiconductors, none an oxide or halide, lay 0.2 eV too near the valence band on average and up to 0.75."}, "notes": ["Charges from +3 to −3 were calculated, in a supercell of 72 atoms whose images lie 9.9 Å apart. There, at one mean-value k-point, away from Γ, VASP relaxed 42 defect structures with PBEsol, and then, with r²SCAN, the best at each charge that the defect held. A relaxation stops, often at its first step in the second functional, once it is predicted to gain under 4 meV more in the first or 8 meV in the second, and that gain is counted. One that runs out of steps may have up to 50 meV left. The size correction (after Kumagai and Oba) uses a static permittivity of 8.0 to 17.6 by axis.", "Only the nearest neighbours are listed, so longer bonds may be left out.", "The remaining notes are on the crystal's structure and ground state.", "In a wide-gap oxide of Ti, V, Nb, Ta, Mo or W, the gap in r²SCAN is typically 0 to 15% below the measured edge of absorption, by our tests."], "caution": "Some of these results are doubtful; see the notes after them.", "values": {"host_band_gap_eV": 5.98, "stable_charges": [2, 1, 0, -1, -2], "transition_levels": [{"charges": "+2/+1", "above_valence_band_eV": 0.01, "below_conduction_band_eV": 5.96}, {"charges": "+1/0", "above_valence_band_eV": 1.78, "below_conduction_band_eV": 4.19}, {"charges": "0/-1", "above_valence_band_eV": 5.36, "below_conduction_band_eV": 0.62}, {"charges": "-1/-2", "above_valence_band_eV": 5.94, "below_conduction_band_eV": 0.03}]}, "structure": {"cell": {"a": 3.788, "b": 6.655, "c": 6.503, "alpha": 69.05, "beta": 88.51, "gamma": 87.3}, "sites": [["Zn", "2i", 0.1253, 0.3488, 0.2076], ["Ta", "2i", 0.2494, 0.1603, 0.7856], ["O", "2i", 0.212, 0.384, 0.9021], ["O", "2i", 0.2431, 0.3097, 0.4955], ["O", "2i", 0.2504, 0.9191, 0.1417], ["F", "2i", 0.2679, 0.8665, 0.739]], "relaxed_in": "r²SCAN", "starting_structure": "a calculated one from the Open Quantum Materials Database"}, "ground_state": {"method": "r²SCAN", "program": "our DFT code", "energy_above_hull_meV_per_atom": 33, "magnetic_order": "none"}, "notes_on_the_results": {"notes": ["VASP then ran HSE06 on seven of the defect's structures and on the perfect cell, with the atoms held. Those are the states that were stable in r²SCAN or might become so, with any other spin that lay lowest in PBEsol but that neither of the two could hold, and the hybrid hasn't tested any other charge. The valence-band top is the perfect cell's highest level, moved by r²SCAN's step from its k-point to the true top, and the gap of 6.0 eV is HSE06's by our DFT code. These values leave out spin–orbit coupling, which narrows the ground state's gap by 0.02 eV.", "As the Fermi level rises through the gap, the defect's charge goes from +2 to +1, then 0, then −1, then −2. (+2/+1) lies 0.01 eV above the valence-band top and 5.96 eV below the conduction-band bottom. (+1/0) lies 1.78 eV above the valence-band top and 4.19 eV below the conduction-band bottom. (0/−1) lies 5.36 eV above the valence-band top and 0.62 eV below the conduction-band bottom. (−1/−2) lies 5.94 eV above the valence-band top and 0.03 eV below the conduction-band bottom.", "Counting from the valence-band top, the study from r²SCAN's energies, in the same gap, has (+3/+2) at 0.50 eV; (+2/+1) at 0.85 eV; (+1/0) at 2.24 eV; (0/−1) at 4.81 eV; (−1/−2) at 5.60 eV.", "At a charge of +1, with four unpaired electrons and 82% of the atoms' spin on one Co, it has 3 O at 1.78 to 2.01 Å and 1 F at 1.96 Å, where Zn had 3 O at 1.86 to 2.06 Å and 1 F at 2.05 Å. At a charge of +2, with three unpaired electrons and 81% of the atoms' spin on one Co, it has 4 O at 1.80 to 1.91 Å and 1 F at 1.92 Å, where Zn had 3 O at 1.86 to 2.06 Å and 1 F at 2.05 Å (of which 1 F is now 3.04 Å away), and lies 0.7 Å off the site, and one Zn atom has moved 1.1 Å away from the defect's site. At a charge of 0, with three unpaired electrons and 94% of the atoms' spin on one Co, it has 3 O at 1.87 to 2.12 Å and 2 F at 2.23 Å, where Zn had 3 O at 1.86 to 2.06 Å and 1 F at 2.05 Å, and lies 0.3 Å off the site. At a charge of −1, with two unpaired electrons and 93% of the atoms' spin on one Co, it has 4 O at 1.88 to 2.18 Å, where Zn had 3 O at 1.86 to 2.06 Å and 1 F at 2.05 Å (of which 1 F is now 2.98 Å away), and lies 0.7 Å off the site. At a charge of −2, with one unpaired electron and 74% of the atoms' spin on one Co, it has 3 O at 1.95 to 2.00 Å, where Zn had 3 O at 1.86 to 2.06 Å and 1 F at 2.05 Å (of which 1 O is now 2.52 Å away and 1 F is now 3.64 Å away), and lies 1.5 Å off the site.", "At a charge of +3, HSE06 leaves a force of 1.8 eV/Å, net of any in the perfect cell, on an atom of a localised state that misses being stable by 0.15 eV, so that state might gain up to some tenths of an eV by relaxing.", "Where Co has a partly filled d or f shell, its levels are less sure, since its structures and spins come from semilocal functionals, and a hybrid too can misplace such a shell. That near the valence-band top, and at so high a charge, (+2/+1) may not lie in the gap at all, given the error of the correction for the cell's size. That near the conduction-band bottom, and at so high a charge, (−1/−2) may not lie in the gap at all, given the error of the correction for the cell's size.", "In the study in r²SCAN, the last hole at a charge of +2 is bound hardly more deeply, if at all, than one that traps itself in the perfect crystal, which gains 0.71 eV with its self-interaction avoided. So it may belong or pass to the host, and that charge may not be stable. In the study in r²SCAN, the last electron at a charge of −2 is bound hardly more deeply, if at all, than one that traps itself in the perfect crystal, which gains 0.56 eV with its self-interaction avoided. So it may belong or pass to the host, and that charge may not be stable. In such a compound of Ta, HSE06's gap may be too wide as well as too narrow, and the levels' depths err with it."]}, "run_times": {"this_property": ["Our DFT code, r²SCAN single point (12 atoms, 54 k-points): 10 s on 4 vCPUs (AMD EPYC).", "Our DFT code, HSE06 single point with band energies (12 atoms, 45 k-points, bands at 8 k-points): 94 s on 16 vCPUs (AMD EPYC).", "Our DFT code, r²SCAN single point with band energies (12 atoms, 128 k-points, bands at 4 k-points): 14 s on 4 vCPUs (AMD EPYC).", "Our DFT code, r²SCAN DFPT Γ-point phonons, permittivity and Born charges with their ground state (12 atoms, 54 k-points, further k-points of its own for the field's response): 24 s on 16 vCPUs (AMD EPYC).", "pydefect, finite-size charge corrections, 51 runs: 2 to 5 s each on 4 vCPUs, summing to 2.2 min.", "Its runs, timed or not, include those on the perfect crystal, and the semilocal search for the defect's structures."]}}